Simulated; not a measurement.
{"material": "PtTe on AlGaN₂(0001)", "family": "contacts to nitride semiconductors", "design": {"semiconductor": "AlGaN2", "face": "(0001)", "contact": "PtTe"}, "name": "PtTe on AlGaN₂(0001)", "semiconductor": "AlGaN2", "semiconductor_face": "(0001)", "contact": "PtTe", "contact_structure": "relaxed from COD 8104022", "contact_space_group": "R-3m", "spin": "none, so any magnetic order is left out", "terminating_element": null, "segregated_element": null, "method": "Periodic cells of alternating semiconductor and contact, each with two interfaces and its own orientation of the contact, which takes the strain. The learned potential PET-MAD chose each cell's endings and arrangement. Our DFT code then relaxed all but the semiconductor's middle in r²SCAN (PAW, 480 eV). A barrier joins r²SCAN's Fermi level to the bulk's HSE06 band edges through the electrostatic potential in that middle, with spin–orbit coupling in the valence edge. It is the named face's, and the interface energy is the mean of that face's and the opposite one's. The interface energy is against the bulk semiconductor and the strained contact, whose strain energy is the learned potential's, at the chemical potentials given, which are in the middle of any range that is left free, and against the pure element for any added atoms. That with no reservoir has each cell at the potentials that favour it least, of those that the two crystals allow with the difference between the two mixed elements held as given. A relaxation has settled once its forces are under 0.12 eV/Å and the next step promises under 0.03 eV, or once they are under 0.35 eV/Å and two steps have gained under 0.03 eV.", "check_against_measurements": {"summary": "This method failed its comparison with measurements on such contacts. Against published electron barriers of 13 contacts on GaN and AlN, it was 1.16 eV off (root mean square), though studies of n-type and p-type layers differ by more than that among themselves. Within one study, the difference between two contacts was 1.00 eV off, which is worse than the 0.42 eV of predicting none. AlGaN₂, BN, most compounds and interface energies are unchecked. That comparison came before the search was made to favour stoichiometric faces, and a rerun of most of its cases was still worse than predicting none. The calculated gaps of GaN and AlN are 3.15 and 5.61 eV, against a measured 3.43 (Liu et al., MRS Proceedings) and 6.02 (Physical Review B 82, 075208, 2010). So these values are this method's, and aren't known to be a real contact's.", "properties": {}}, "notes": ["across this face the ordered alloy is a stack of pure planes, and each face is tried with only three of its four endings, so which parent compound's layer the contact meets, and a surplus of up to a plane, needn't be a preference", "on this polar face the barrier is rough, as the potential's slope in the semiconductor's middle is followed in a straight line to the face", "every interface is clean and at 0 K; the search lets the outer 3 to 4 Å of each crystal mix, which for a reactive metal can take up most or all of the contact, as that may be only 11 Å thick", "the search is short and can miss the lowest arrangement, and the barriers have no image lowering or band bending", "the k-mesh is shifted to leave out the zone's centre, so states at a band's very edge aren't sampled; a negative barrier means that the Fermi level lies in the band, and its size is rough", "VASP supplied the band edges' small steps from the k-mesh to the true extrema, and the spin–orbit shift", "the two mixed elements' chemical potentials differ as the energies of formation of AlN and GaN do, or as nearly as the contact allows", "in choosing the cells, any more or less N than a stoichiometric face has was priced at whichever end of the semiconductor's range of chemical potentials favours it least", "AlGaN₂ is an ordered crystal, which stands for the alloy with equal parts", "the search could add or remove outer atoms, so the element that meets the contact needn't be the one that usually ends this face"], "electron_barrier_eV": 1.18, "hole_barrier_eV": 3.01, "hse06_band_gap_eV": 4.18, "interface_energy_J_per_m2": 0.93, "interface_energy_with_no_reservoir_J_per_m2": 1.39, "values_are": "means over the cells", "cells_without_a_result": 0, "barrier_standard_error_eV": 0.19, "barrier_standard_error_is": "from the 0.27 eV by which such a contact's cells usually scatter", "chemical_potentials_against_the_elements_eV": {"Al": -2.6, "Ga": -0.65, "N": -0.65, "Pt": -0.38, "Te": -0.38}, "cells": [{"contact_face": "(0001)", "contact_strains_percent": [4.6, 4.6], "area_angstrom2": 60.0, "formula": "Al28Ga33N56Pt18Te16", "electron_barrier_eV": 1.06, "hole_barrier_eV": 3.12, "interface_energy_J_per_m2": 0.91, "rough_electron_barrier_at_the_opposite_face_eV": 2.31, "k_mesh": [4, 4, 1], "largest_force_eV_per_angstrom": 0.057, "relaxation_settled": true, "thickest_mixed_layer_angstrom": 0.1, "contact_atoms": 34, "contact_atoms_over_3.6_angstrom_from_the_semiconductors": 17, "structure_from_the_learned_potential": {"lattice_angstrom": [[-1.573, 8.172, 0.0], [-6.291, -5.448, 0.0], [-0.473, 1.038, 36.17]], "species": ["Te", "Te", "Te", "Te", "Pt", "Pt", "Pt", "Pt", "Pt", "Pt", "Ga", "Pt", "Ga", "Pt", "Ga", "Ga", "Ga", "N", "N", "N", "N", "N", "N", "N", "Al", "Al", "Al", "Al", "Al", "Al", "Al", "N", "N", "N", "N", "N", "N", "N", "Ga", "Ga", "Ga", "Ga", "Ga", "Ga", "Ga", "N", "N", "N", "N", "N", "N", "N", "Al", "Al", "Al", "Al", "Al", "Al", "Al", "N", "N", "N", "N", "N", "N", "N", "Ga", "Ga", "Ga", "Ga", "Ga", "Ga", "Ga", "N", "N", "N", "N", "N", "N", "N", "Al", "Al", "Al", "Al", "Al", "Al", "Al", "N", "N", "N", "N", "N", "N", "N", "Ga", "Ga", "Ga", "Ga", "Ga", "Ga", "Ga", "N", "N", "N", "N", "N", "N", "N", "Al", "Al", "Al", "Al", "Al", "Al", "Al", "N", "N", "N", "N", "N", "N", "Ga", "N", "Ga", "Ga", "Ga", "Ga", "Ga", "Ga", "Te", "Te", "Te", "Pt", "Te", "Pt", "Te", "Te", "Te", "Te", "Pt", "Pt", "Pt", "Pt", "Pt", "Pt", "Pt", "Pt", "Te", "Te", "Te", "Te"], "cartesian_positions_angstrom": [[-6.266, -3.709, -13.608], [-3.306, -0.217, -13.212], [-4.217, 3.854, -13.141], [-7.312, 0.288, -12.467], [-2.317, 2.212, -12.395], [-0.974, -0.139, -11.863], [-4.949, 1.298, -11.782], [-6.089, -1.995, -11.606], [-3.135, -2.185, -11.401], [-6.35, 3.672, -11.305], [-4.63, -0.746, -9.958], [-1.444, 4.936, -9.955], [-0.465, 1.802, -9.878], [-3.039, 1.952, -9.894], [-4.306, 4.142, -9.78], [-6.422, 1.708, -9.785], [-1.511, -1.324, -9.753], [-4.703, -0.896, -7.983], [-6.318, -3.636, -7.941], [-4.688, 4.506, -7.878], [-6.299, 1.828, -7.859], [-1.579, -0.925, -7.864], [-1.573, 4.563, -7.837], [-3.146, 1.817, -7.79], [-4.714, -2.737, -7.406], [-1.584, 2.746, -7.325], [-6.289, -0.012, -7.33], [-3.147, 0.005, -7.331], [-0.014, 0.014, -7.302], [-4.714, 2.71, -7.275], [-3.134, 5.424, -7.261], [-4.721, -2.721, -5.488], [-6.279, -0.002, -5.435], [-3.149, -0.008, -5.436], [-4.727, 2.721, -5.398], [-0.004, 0.005, -5.425], [-1.568, 2.73, -5.422], [-3.15, 5.45, -5.392], [-6.286, -3.621, -4.764], [-1.565, 4.541, -4.753], [-4.716, -0.915, -4.764], [-6.296, 1.809, -4.75], [-1.578, -0.902, -4.749], [-3.141, 1.814, -4.759], [-4.733, 4.543, -4.757], [-6.291, -3.632, -2.798], [-1.573, 4.54, -2.798], [-4.718, -0.908, -2.798], [-6.291, 1.816, -2.798], [-1.573, -0.908, -2.798], [-3.145, 1.816, -2.798], [-4.718, 4.54, -2.798], [-4.718, -2.724, -2.226], [-6.291, 0.0, -2.226], [-3.145, 0.0, -2.226], [-4.718, 2.724, -2.226], [0.0, 0.0, -2.226], [-1.573, 2.724, -2.226], [-3.145, 5.448, -2.226], [-4.718, -2.724, -0.334], [-6.291, 0.0, -0.334], [-3.145, 0.0, -0.334], [-4.718, 2.724, -0.334], [0.0, 0.0, -0.334], [-1.573, 2.724, -0.334], [-3.145, 5.448, -0.334], [-6.291, -3.632, 0.334], [-1.573, 4.54, 0.334], [-4.718, -0.908, 0.334], [-6.291, 1.816, 0.334], [-1.573, -0.908, 0.334], [-3.145, 1.816, 0.334], [-4.718, 4.54, 0.334], [-6.291, -3.632, 2.3], [-1.573, 4.54, 2.3], [-4.718, -0.908, 2.3], [-6.291, 1.816, 2.3], [-1.573, -0.908, 2.3], [-3.145, 1.816, 2.3], [-4.718, 4.54, 2.3], [-4.718, -2.724, 2.872], [-6.291, 0.0, 2.872], [-3.145, 0.0, 2.872], [-4.718, 2.724, 2.872], [0.0, 0.0, 2.872], [-1.573, 2.724, 2.872], [-3.145, 5.448, 2.872], [-4.721, -2.722, 4.772], [-6.289, 0.0, 4.784], [-3.148, 0.001, 4.767], [-4.72, 2.726, 4.783], [0.001, 0.002, 4.782], [-1.571, 2.724, 4.77], [-3.15, 5.447, 4.772], [-6.29, -3.625, 5.423], [-1.579, 4.538, 5.413], [-4.71, -0.91, 5.423], [-6.292, 1.817, 5.421], [-1.579, -0.908, 5.412], [-3.14, 1.814, 5.413], [-4.725, 4.547, 5.422], [-1.582, -0.909, 7.383], [-3.133, 1.815, 7.384], [-1.58, 4.535, 7.392], [-4.701, -0.912, 7.409], [-4.732, 4.55, 7.407], [-6.289, -3.626, 7.41], [-6.291, 1.814, 7.447], [-6.286, -0.037, 7.907], [-4.682, 2.736, 7.913], [-0.037, 0.008, 7.92], [-3.151, 5.455, 7.94], [-1.575, 2.723, 7.957], [-3.132, 0.012, 7.971], [-4.728, -2.716, 7.985], [-3.163, 5.433, 9.836], [-4.694, 2.725, 9.837], [-6.278, -0.027, 9.838], [-0.042, -0.027, 9.851], [-1.566, 2.733, 9.862], [-3.101, 0.046, 9.874], [-6.29, 1.813, 10.092], [-4.76, -2.694, 9.939], [-1.583, 4.545, 10.483], [-4.737, 4.542, 10.495], [-6.335, -3.666, 10.55], [-4.674, -0.842, 10.551], [-1.608, -0.959, 10.621], [-3.124, 1.857, 10.634], [-4.876, 4.343, 13.086], [-1.578, 4.755, 13.097], [-0.753, 0.983, 13.104], [-1.908, -1.483, 13.089], [-4.182, -0.042, 13.128], [-2.991, 2.425, 13.11], [-2.021, -1.55, 16.158], [-5.183, -4.27, 16.256], [-2.847, 2.526, 16.16], [-5.969, -0.19, 16.266], [-4.392, 4.358, 17.315], [-7.551, 1.633, 17.328], [-3.602, 0.254, 17.314], [-6.775, -2.459, 17.327], [-1.247, 0.717, 18.753], [-4.406, -2.006, 18.742], [-2.034, 4.822, 18.758], [-5.184, 2.067, 18.727], [-2.055, -1.546, 19.884], [-5.166, -4.286, 19.861], [-2.827, 2.539, 19.837], [-5.966, -0.19, 19.899]]}, "structure_relaxed_in_r2scan": {"lattice_angstrom": [[-1.573, 8.172, 0.0], [-6.291, -5.448, 0.0], [-0.655, 1.448, 36.157]], "species": ["Te", "Te", "Te", "Te", "Pt", "Pt", "Pt", "Pt", "Pt", "Pt", "Ga", "Pt", "Ga", "Pt", "Ga", "Ga", "Ga", "N", "N", "N", "N", "N", "N", "N", "Al", "Al", "Al", "Al", "Al", "Al", "Al", "N", "N", "N", "N", "N", "N", "N", "Ga", "Ga", "Ga", "Ga", "Ga", "Ga", "Ga", "N", "N", "N", "N", "N", "N", "N", "Al", "Al", "Al", "Al", "Al", "Al", "Al", "N", "N", "N", "N", "N", "N", "N", "Ga", "Ga", "Ga", "Ga", "Ga", "Ga", "Ga", "N", "N", "N", "N", "N", "N", "N", "Al", "Al", "Al", "Al", "Al", "Al", "Al", "N", "N", "N", "N", "N", "N", "N", "Ga", "Ga", "Ga", "Ga", "Ga", "Ga", "Ga", "N", "N", "N", "N", "N", "N", "N", "Al", "Al", "Al", "Al", "Al", "Al", "Al", "N", "N", "N", "N", "N", "N", "Ga", "N", "Ga", "Ga", "Ga", "Ga", "Ga", "Ga", "Te", "Te", "Te", "Pt", "Te", "Pt", "Te", "Te", "Te", "Te", "Pt", "Pt", "Pt", "Pt", "Pt", "Pt", "Pt", "Pt", "Te", "Te", "Te", "Te"], "cartesian_positions_angstrom": [[-6.31, -3.79, -13.646], [-3.277, -0.181, -13.18], [-4.183, 3.808, -13.176], [-7.248, 0.209, -12.471], [-2.319, 2.182, -12.413], [-0.9, -0.1, -11.695], [-4.935, 1.334, -11.745], [-6.065, -2.065, -11.592], [-3.126, -2.105, -11.388], [-6.275, 3.762, -11.228], [-4.706, -0.744, -9.978], [-1.453, 4.926, -9.953], [-0.476, 1.822, -9.845], [-3.04, 2.024, -9.885], [-4.26, 4.207, -9.762], [-6.496, 1.729, -9.827], [-1.51, -1.33, -9.714], [-4.709, -0.888, -7.986], [-6.325, -3.634, -7.915], [-4.689, 4.516, -7.86], [-6.313, 1.832, -7.882], [-1.584, -0.929, -7.835], [-1.572, 4.561, -7.809], [-3.148, 1.822, -7.774], [-4.718, -2.729, -7.414], [-1.588, 2.747, -7.318], [-6.294, -0.002, -7.343], [-3.154, 0.008, -7.335], [-0.016, 0.015, -7.3], [-4.723, 2.712, -7.298], [-3.133, 5.424, -7.249], [-4.721, -2.718, -5.479], [-6.279, 0.003, -5.431], [-3.152, -0.005, -5.426], [-4.731, 2.723, -5.401], [-0.004, 0.006, -5.412], [-1.569, 2.731, -5.407], [-3.149, 5.448, -5.373], [-6.286, -3.619, -4.774], [-1.562, 4.542, -4.762], [-4.718, -0.914, -4.774], [-6.296, 1.811, -4.761], [-1.58, -0.901, -4.758], [-3.146, 1.817, -4.772], [-4.735, 4.542, -4.768], [-6.291, -3.632, -2.798], [-1.573, 4.54, -2.798], [-4.718, -0.908, -2.798], [-6.291, 1.816, -2.798], [-1.573, -0.908, -2.798], [-3.145, 1.816, -2.798], [-4.718, 4.54, -2.798], [-4.718, -2.724, -2.226], [-6.291, 0.0, -2.226], [-3.145, 0.0, -2.226], [-4.718, 2.724, -2.226], [0.0, 0.0, -2.226], [-1.573, 2.724, -2.226], [-3.145, 5.448, -2.226], [-4.718, -2.724, -0.334], [-6.291, 0.0, -0.334], [-3.145, 0.0, -0.334], [-4.718, 2.724, -0.334], [0.0, 0.0, -0.334], [-1.573, 2.724, -0.334], [-3.145, 5.448, -0.334], [-6.291, -3.632, 0.334], [-1.573, 4.54, 0.334], [-4.718, -0.908, 0.334], [-6.291, 1.816, 0.334], [-1.573, -0.908, 0.334], [-3.145, 1.816, 0.334], [-4.718, 4.54, 0.334], [-6.291, -3.632, 2.3], [-1.573, 4.54, 2.3], [-4.718, -0.908, 2.3], [-6.291, 1.816, 2.3], [-1.573, -0.908, 2.3], [-3.145, 1.816, 2.3], [-4.718, 4.54, 2.3], [-4.718, -2.724, 2.872], [-6.291, 0.0, 2.872], [-3.145, 0.0, 2.872], [-4.718, 2.724, 2.872], [0.0, 0.0, 2.872], [-1.573, 2.724, 2.872], [-3.145, 5.448, 2.872], [-4.72, -2.722, 4.769], [-6.288, 0.0, 4.778], [-3.147, 0.0, 4.765], [-4.719, 2.726, 4.776], [0.002, 0.002, 4.775], [-1.568, 2.723, 4.767], [-3.149, 5.446, 4.768], [-6.287, -3.627, 5.434], [-1.576, 4.538, 5.422], [-4.71, -0.911, 5.433], [-6.291, 1.817, 5.429], [-1.577, -0.909, 5.421], [-3.14, 1.815, 5.42], [-4.725, 4.546, 5.432], [-1.582, -0.909, 7.377], [-3.134, 1.819, 7.377], [-1.577, 4.537, 7.384], [-4.703, -0.912, 7.403], [-4.732, 4.55, 7.401], [-6.287, -3.628, 7.405], [-6.291, 1.816, 7.42], [-6.285, -0.031, 7.93], [-4.686, 2.734, 7.936], [-0.035, 0.003, 7.945], [-3.151, 5.454, 7.962], [-1.573, 2.724, 7.976], [-3.131, 0.015, 7.99], [-4.727, -2.716, 8.013], [-3.163, 5.427, 9.839], [-4.696, 2.727, 9.838], [-6.275, -0.021, 9.84], [-0.042, -0.034, 9.857], [-1.56, 2.735, 9.859], [-3.103, 0.049, 9.87], [-6.288, 1.818, 10.159], [-4.758, -2.693, 9.947], [-1.58, 4.545, 10.516], [-4.736, 4.54, 10.542], [-6.337, -3.67, 10.584], [-4.669, -0.834, 10.585], [-1.621, -0.965, 10.665], [-3.118, 1.862, 10.671], [-4.862, 4.333, 13.128], [-1.586, 4.762, 13.123], [-0.73, 1.005, 13.116], [-1.9, -1.45, 13.113], [-4.196, -0.058, 13.145], [-2.99, 2.393, 13.125], [-2.01, -1.577, 16.078], [-5.181, -4.324, 16.196], [-2.869, 2.465, 16.068], [-5.987, -0.261, 16.235], [-4.387, 4.336, 17.228], [-7.545, 1.602, 17.257], [-3.607, 0.225, 17.25], [-6.79, -2.523, 17.246], [-1.234, 0.675, 18.698], [-4.412, -2.024, 18.66], [-2.012, 4.8, 18.67], [-5.18, 2.083, 18.662], [-2.055, -1.58, 19.802], [-5.163, -4.283, 19.823], [-2.785, 2.531, 19.74], [-5.941, -0.173, 19.835]]}}, {"contact_face": "(0001)", "contact_strains_percent": [4.6, 4.6], "area_angstrom2": 60.0, "formula": "Al28Ga32N56Pt18Te17", "electron_barrier_eV": 1.29, "hole_barrier_eV": 2.89, "interface_energy_J_per_m2": 0.94, "rough_electron_barrier_at_the_opposite_face_eV": 2.68, "k_mesh": [4, 4, 1], "largest_force_eV_per_angstrom": 0.075, "relaxation_settled": true, "thickest_mixed_layer_angstrom": 0.0, "contact_atoms": 35, "contact_atoms_over_3.6_angstrom_from_the_semiconductors": 18, "structure_from_the_learned_potential": {"lattice_angstrom": [[-1.573, 8.172, 0.0], [-6.291, -5.448, 0.0], [2.881, 1.919, 35.801]], "species": ["Te", "Te", "Pt", "Te", "Te", "Pt", "Pt", "Pt", "Pt", "Pt", "Pt", "Pt", "Ga", "Ga", "Ga", "Ga", "N", "N", "N", "N", "N", "N", "N", "Al", "Al", "Al", "Al", "Al", "Al", "Al", "N", "N", "N", "N", "N", "N", "N", "Ga", "Ga", "Ga", "Ga", "Ga", "Ga", "Ga", "N", "N", "N", "N", "N", "N", "N", "Al", "Al", "Al", "Al", "Al", "Al", "Al", "N", "N", "N", "N", "N", "N", "N", "Ga", "Ga", "Ga", "Ga", "Ga", "Ga", "Ga", "N", "N", "N", "N", "N", "N", "N", "Al", "Al", "Al", "Al", "Al", "Al", "Al", "N", "N", "N", "N", "N", "N", "N", "Ga", "Ga", "Ga", "Ga", "Ga", "Ga", "Ga", "N", "N", "N", "N", "N", "N", "N", "Al", "Al", "Al", "Al", "Al", "Al", "Al", "N", "N", "N", "N", "N", "N", "N", "Ga", "Ga", "Ga", "Ga", "Ga", "Ga", "Ga", "Pt", "Pt", "Te", "Te", "Te", "Te", "Te", "Te", "Te", "Te", "Te", "Pt", "Pt", "Pt", "Pt", "Pt", "Pt", "Pt", "Pt", "Te", "Te", "Te", "Te"], "cartesian_positions_angstrom": [[-6.923, 1.576, -13.25], [-6.145, -2.611, -13.083], [-1.897, 4.542, -12.798], [-3.119, 2.201, -12.503], [-2.151, -1.693, -12.483], [-0.367, 0.645, -11.573], [-5.758, -0.105, -11.548], [-5.455, 2.806, -11.365], [-4.386, -2.578, -11.164], [-1.7, 4.509, -10.016], [-1.74, -1.204, -9.985], [-2.951, 1.846, -9.973], [-6.963, 1.501, -9.837], [-6.636, -3.127, -9.774], [-4.236, 4.35, -9.764], [-4.202, -0.47, -9.734], [-6.356, 1.79, -7.963], [-6.293, -3.579, -7.899], [-4.674, -0.868, -7.875], [-4.698, 4.499, -7.864], [-1.574, 4.529, -7.852], [-1.578, -0.922, -7.84], [-3.141, 1.796, -7.824], [-4.69, -2.713, -7.362], [-4.744, 2.675, -7.362], [-0.025, 0.026, -7.35], [-6.289, -0.013, -7.337], [-3.138, 5.448, -7.305], [-1.599, 2.728, -7.286], [-3.103, 0.011, -7.254], [-4.714, -2.72, -5.453], [-6.291, -0.0, -5.439], [-3.139, 0.0, -5.38], [-4.737, 2.71, -5.449], [0.002, 0.011, -5.446], [-1.575, 2.726, -5.401], [-3.144, 5.444, -5.41], [-6.284, -3.626, -4.765], [-1.57, 4.543, -4.755], [-4.719, -0.912, -4.761], [-6.299, 1.815, -4.765], [-1.562, -0.909, -4.754], [-3.157, 1.823, -4.755], [-4.723, 4.531, -4.774], [-6.291, -3.632, -2.798], [-1.573, 4.54, -2.798], [-4.718, -0.908, -2.798], [-6.291, 1.816, -2.798], [-1.573, -0.908, -2.798], [-3.145, 1.816, -2.798], [-4.718, 4.54, -2.798], [-4.718, -2.724, -2.226], [-6.291, 0.0, -2.226], [-3.145, 0.0, -2.226], [-4.718, 2.724, -2.226], [0.0, 0.0, -2.226], [-1.573, 2.724, -2.226], [-3.145, 5.448, -2.226], [-4.718, -2.724, -0.334], [-6.291, 0.0, -0.334], [-3.145, 0.0, -0.334], [-4.718, 2.724, -0.334], [0.0, 0.0, -0.334], [-1.573, 2.724, -0.334], [-3.145, 5.448, -0.334], [-6.291, -3.632, 0.334], [-1.573, 4.54, 0.334], [-4.718, -0.908, 0.334], [-6.291, 1.816, 0.334], [-1.573, -0.908, 0.334], [-3.145, 1.816, 0.334], [-4.718, 4.54, 0.334], [-6.291, -3.632, 2.3], [-1.573, 4.54, 2.3], [-4.718, -0.908, 2.3], [-6.291, 1.816, 2.3], [-1.573, -0.908, 2.3], [-3.145, 1.816, 2.3], [-4.718, 4.54, 2.3], [-4.718, -2.724, 2.872], [-6.291, 0.0, 2.872], [-3.145, 0.0, 2.872], [-4.718, 2.724, 2.872], [0.0, 0.0, 2.872], [-1.573, 2.724, 2.872], [-3.145, 5.448, 2.872], [-4.715, -2.726, 4.775], [-6.291, 0.002, 4.773], [-3.147, 0.003, 4.774], [-4.72, 2.726, 4.775], [-0.0, 0.001, 4.774], [-1.576, 2.723, 4.775], [-3.148, 5.448, 4.771], [-6.29, -3.63, 5.421], [-1.575, 4.542, 5.419], [-4.719, -0.908, 5.42], [-6.29, 1.817, 5.425], [-1.574, -0.908, 5.419], [-3.15, 1.819, 5.427], [-4.714, 4.54, 5.43], [-1.575, 4.541, 7.389], [-1.574, -0.907, 7.389], [-4.717, -0.91, 7.396], [-6.288, -3.63, 7.4], [-6.288, 1.814, 7.406], [-3.157, 1.82, 7.411], [-4.707, 4.541, 7.416], [-1.576, 2.729, 7.938], [-6.296, -0.009, 7.942], [-0.005, -0.003, 7.94], [-4.71, -2.724, 7.943], [-3.144, -0.003, 7.943], [-3.13, 5.458, 7.967], [-4.729, 2.73, 7.971], [-0.008, 0.003, 9.841], [-6.3, -0.026, 9.847], [-1.581, 2.713, 9.843], [-3.155, 0.001, 9.852], [-4.696, -2.726, 9.863], [-3.103, 5.479, 9.881], [-4.759, 2.743, 9.922], [-6.284, -3.635, 10.456], [-4.722, -0.907, 10.474], [-3.159, 1.815, 10.478], [-6.344, 1.781, 10.504], [-4.68, 4.583, 10.528], [-1.566, 4.507, 10.58], [-1.577, -0.867, 10.578], [-1.647, -0.418, 13.077], [-1.564, 4.044, 13.08], [-6.286, -3.678, 13.095], [-7.096, 1.199, 13.1], [-4.772, -0.909, 13.116], [-3.206, 1.838, 13.121], [-4.008, 5.152, 13.164], [-5.138, 1.125, 16.333], [-1.948, 3.85, 16.215], [-4.368, -2.995, 16.32], [-1.271, -0.266, 16.22], [-3.581, -0.717, 17.406], [-0.445, 2.002, 17.381], [-4.327, 3.392, 17.392], [-1.227, 6.117, 17.369], [-6.704, 2.941, 18.796], [-3.578, 5.657, 18.81], [-5.941, -1.174, 18.793], [-2.801, 1.544, 18.835], [-5.197, 1.087, 19.995], [-2.01, 3.826, 19.898], [-4.367, -2.964, 19.942], [-1.186, -0.25, 19.918]]}, "structure_relaxed_in_r2scan": {"lattice_angstrom": [[-1.573, 8.172, 0.0], [-6.291, -5.448, 0.0], [2.972, 1.996, 35.775]], "species": ["Te", "Te", "Pt", "Te", "Te", "Pt", "Pt", "Pt", "Pt", "Pt", "Pt", "Pt", "Ga", "Ga", "Ga", "Ga", "N", "N", "N", "N", "N", "N", "N", "Al", "Al", "Al", "Al", "Al", "Al", "Al", "N", "N", "N", "N", "N", "N", "N", "Ga", "Ga", "Ga", "Ga", "Ga", "Ga", "Ga", "N", "N", "N", "N", "N", "N", "N", "Al", "Al", "Al", "Al", "Al", "Al", "Al", "N", "N", "N", "N", "N", "N", "N", "Ga", "Ga", "Ga", "Ga", "Ga", "Ga", "Ga", "N", "N", "N", "N", "N", "N", "N", "Al", "Al", "Al", "Al", "Al", "Al", "Al", "N", "N", "N", "N", "N", "N", "N", "Ga", "Ga", "Ga", "Ga", "Ga", "Ga", "Ga", "N", "N", "N", "N", "N", "N", "N", "Al", "Al", "Al", "Al", "Al", "Al", "Al", "N", "N", "N", "N", "N", "N", "N", "Ga", "Ga", "Ga", "Ga", "Ga", "Ga", "Ga", "Pt", "Pt", "Te", "Te", "Te", "Te", "Te", "Te", "Te", "Te", "Te", "Pt", "Pt", "Pt", "Pt", "Pt", "Pt", "Pt", "Pt", "Te", "Te", "Te", "Te"], "cartesian_positions_angstrom": [[-6.938, 1.522, -13.317], [-6.133, -2.717, -13.094], [-1.825, 4.483, -12.808], [-3.151, 2.219, -12.49], [-2.116, -1.756, -12.47], [-0.307, 0.554, -11.488], [-5.722, 0.004, -11.52], [-5.467, 2.918, -11.4], [-4.41, -2.512, -11.165], [-1.669, 4.493, -10.013], [-1.75, -1.224, -9.98], [-2.969, 1.852, -9.974], [-6.907, 1.535, -9.844], [-6.654, -3.179, -9.762], [-4.251, 4.403, -9.765], [-4.208, -0.49, -9.709], [-6.354, 1.797, -7.968], [-6.3, -3.574, -7.89], [-4.672, -0.858, -7.86], [-4.694, 4.502, -7.865], [-1.573, 4.534, -7.852], [-1.583, -0.918, -7.826], [-3.143, 1.802, -7.814], [-4.689, -2.707, -7.363], [-4.741, 2.683, -7.361], [-0.029, 0.027, -7.35], [-6.294, -0.01, -7.335], [-3.131, 5.452, -7.3], [-1.606, 2.74, -7.283], [-3.102, 0.018, -7.246], [-4.712, -2.719, -5.45], [-6.29, 0.0, -5.433], [-3.137, 0.002, -5.371], [-4.737, 2.71, -5.444], [0.002, 0.012, -5.442], [-1.576, 2.728, -5.395], [-3.143, 5.444, -5.403], [-6.284, -3.625, -4.769], [-1.569, 4.544, -4.756], [-4.718, -0.911, -4.765], [-6.3, 1.816, -4.768], [-1.561, -0.909, -4.757], [-3.157, 1.825, -4.757], [-4.723, 4.531, -4.776], [-6.291, -3.632, -2.798], [-1.573, 4.54, -2.798], [-4.718, -0.908, -2.798], [-6.291, 1.816, -2.798], [-1.573, -0.908, -2.798], [-3.145, 1.816, -2.798], [-4.718, 4.54, -2.798], [-4.718, -2.724, -2.226], [-6.291, 0.0, -2.226], [-3.145, 0.0, -2.226], [-4.718, 2.724, -2.226], [0.0, 0.0, -2.226], [-1.573, 2.724, -2.226], [-3.145, 5.448, -2.226], [-4.718, -2.724, -0.334], [-6.291, 0.0, -0.334], [-3.145, 0.0, -0.334], [-4.718, 2.724, -0.334], [0.0, 0.0, -0.334], [-1.573, 2.724, -0.334], [-3.145, 5.448, -0.334], [-6.291, -3.632, 0.334], [-1.573, 4.54, 0.334], [-4.718, -0.908, 0.334], [-6.291, 1.816, 0.334], [-1.573, -0.908, 0.334], [-3.145, 1.816, 0.334], [-4.718, 4.54, 0.334], [-6.291, -3.632, 2.3], [-1.573, 4.54, 2.3], [-4.718, -0.908, 2.3], [-6.291, 1.816, 2.3], [-1.573, -0.908, 2.3], [-3.145, 1.816, 2.3], [-4.718, 4.54, 2.3], [-4.718, -2.724, 2.872], [-6.291, 0.0, 2.872], [-3.145, 0.0, 2.872], [-4.718, 2.724, 2.872], [0.0, 0.0, 2.872], [-1.573, 2.724, 2.872], [-3.145, 5.448, 2.872], [-4.714, -2.726, 4.773], [-6.29, 0.0, 4.771], [-3.146, 0.003, 4.772], [-4.719, 2.726, 4.774], [0.002, -0.001, 4.773], [-1.575, 2.722, 4.773], [-3.146, 5.448, 4.769], [-6.289, -3.631, 5.422], [-1.574, 4.54, 5.421], [-4.718, -0.909, 5.422], [-6.288, 1.816, 5.427], [-1.574, -0.909, 5.42], [-3.15, 1.817, 5.43], [-4.713, 4.54, 5.433], [-1.573, 4.539, 7.384], [-1.574, -0.907, 7.384], [-4.717, -0.912, 7.39], [-6.287, -3.629, 7.393], [-6.29, 1.813, 7.401], [-3.159, 1.819, 7.407], [-4.706, 4.541, 7.412], [-1.576, 2.727, 7.947], [-6.294, -0.012, 7.952], [-0.006, -0.003, 7.947], [-4.708, -2.724, 7.954], [-3.144, -0.005, 7.952], [-3.126, 5.459, 7.978], [-4.731, 2.73, 7.983], [-0.009, -0.0, 9.835], [-6.302, -0.033, 9.846], [-1.582, 2.707, 9.841], [-3.153, -0.004, 9.849], [-4.694, -2.724, 9.863], [-3.097, 5.481, 9.877], [-4.76, 2.741, 9.922], [-6.28, -3.638, 10.463], [-4.722, -0.905, 10.495], [-3.16, 1.809, 10.488], [-6.349, 1.775, 10.515], [-4.674, 4.587, 10.539], [-1.569, 4.501, 10.607], [-1.574, -0.865, 10.613], [-1.631, -0.376, 13.094], [-1.579, 4.008, 13.089], [-6.263, -3.694, 13.101], [-7.097, 1.2, 13.093], [-4.77, -0.907, 13.14], [-3.239, 1.854, 13.13], [-4.024, 5.14, 13.151], [-5.138, 1.159, 16.342], [-1.939, 3.884, 16.186], [-4.362, -2.976, 16.314], [-1.281, -0.241, 16.18], [-3.591, -0.708, 17.362], [-0.452, 2.014, 17.361], [-4.319, 3.402, 17.358], [-1.229, 6.133, 17.353], [-6.715, 2.916, 18.794], [-3.608, 5.649, 18.761], [-5.953, -1.187, 18.786], [-2.836, 1.524, 18.801], [-5.219, 1.053, 19.991], [-2.056, 3.792, 19.83], [-4.376, -2.996, 19.918], [-1.234, -0.287, 19.86]]}}], "notes_on_the_results": {"notes": ["the search could add or remove atoms at the chemical potentials given, as if from a reservoir, and the interface energy includes what that gained; had the two crystals been their only source, with pure elements left over or the alloy's proportions shifted, the same cells would give 1.39 J/m², or less if those elements reacted in turn"]}, "run_times": ["structure search with the learned potential PET-MAD, 4 runs (146 to 151 atoms): 437 to 1,281 s each on 16 vCPUs (AMD EPYC, Intel Xeon).", "r²SCAN relaxation in our DFT code, 2 runs (151 atoms): 187 to 238 s each on 16 vCPUs (Intel Xeon).", "r²SCAN single point in our DFT code (151 atoms): 918 s on 16 vCPUs (Intel Xeon).", "r²SCAN single point in our DFT code (151 atoms): 538 s on 16 vCPUs (Intel Xeon)."]}